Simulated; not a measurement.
{"formula": "Cr4Ni15Zn", "space_group": "P4/mmm", "property": "magnetic ground state among collinear orders", "method": {"name": "r²SCAN", "program": "dft", "known_error": "On metals of V to Ni other than oxides and halides in our tests, it told rightly whether a magnet has a net moment or is an antiferromagnet in 82 of 96, made strong magnets' net moments 14% too large on average, and gave moments to 13 of 22 that have no magnetic order. Its competing phases and elements may have used any of our builds. Put on one zero, their energies agreed within 0.13 meV per atom in nine of ten, but about one magnetic run in fifty ended in another state."}, "notes": ["The moments are spins alone, and a site's is that within a sphere whose radius is about 0.4 of its atom's shortest bond.", "A label such as Cr1 counts that element's sites, in the structure's order.", "The polarisation is averaged over about 0.1 eV.", "Moments that are too large can reverse the polarisation's sign, as they do in iron.", "r²SCAN puts the magnetic metals Cr, Fe and Co too low in energy beside many of their compounds, so one that has been made can seem unstable, most of all where that element is among its competing phases.", "In our tests r²SCAN made most magnetic metals' net moments too large, a few by over half. A weak moment can be several times too large, and even a large one may not be real."], "caution": "Some of these results are doubtful; see the notes after them.", "structure": {"cell": {"a": 3.525, "c": 17.658}, "sites": [["Cr", "2g", 0, 0, 0.1995], ["Cr", "2g", 0, 0, 0.4004], ["Ni", "1c", 0.5, 0.5, 0], ["Ni", "2e", 0, 0.5, 0.5], ["Ni", "2h", 0.5, 0.5, 0.1996], ["Ni", "2h", 0.5, 0.5, 0.3999], ["Ni", "4i", 0, 0.5, 0.1004], ["Ni", "4i", 0, 0.5, 0.2995], ["Zn", "1a", 0, 0, 0]], "relaxed_in": "r²SCAN", "starting_structure": "a calculated one from the Alexandria database"}, "values": {"magnetic_order": "ferrimagnetic", "kind_of_order_is_decided_in_this_method": true, "net_moment_μB_per_formula_unit": 7.12, "magnetisation_T": 0.38, "site_moments_μB": {"Cr1": 2.44, "Cr2": 2.58, "Ni1": -0.55, "Ni2": -0.17, "Ni3": -0.16, "Ni4": -0.17, "Ni5": -0.39, "Ni6": -0.19}, "spin_polarisation_at_fermi_level_percent": 88, "list_of_orders": [{"order": "parallel spins on Cr1 and Cr2 with Ni1 and Ni5 opposed", "energy_meV_per_magnetic_atom": 0}, {"order": "spins opposed in none of the Cr2–Cr2 pairs at 3.52 Å and 1/5 of the Cr1–Cr1 pairs at 7.05 Å", "energy_meV_per_magnetic_atom": 8.4}, {"order": "parallel spins", "energy_meV_per_magnetic_atom": 19.6}, {"order": "spins opposed in all of the Cr2–Cr2 pairs at 3.52 Å and 1/5 of the Cr1–Cr1 pairs at 7.05 Å", "energy_meV_per_magnetic_atom": 24}]}, "ground_state": {"method": "r²SCAN", "program": "dft", "energy_above_hull_meV_per_atom": 16}, "notes_on_the_results": {"notes": ["By their coarse meshes of k-points, the list's energies can be several meV off.", "Spins are parallel out to 3.55 Å, and opposed in all of the Cr1–Ni1 pairs at 4.31 Å and in none of the Cr2–Cr2 pairs at 4.98 Å. That leaves out the Ni atoms with smaller moments.", "This is the lowest state found from 27 collinear starts. The list's distances and energies, per magnetic atom, are from rougher runs with fewer k-points, on the structure relaxed from parallel spins. With the full k-points, and relaxed only where that promised a gain, the best other state whose large spins aren't parallel lies 9.0 meV per magnetic atom higher. The list leaves out further states, from +26 up. The atoms that count as magnetic here are all of the Cr and 7% of the Ni."]}}